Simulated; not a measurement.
{"series": "H beside an impurity on one Ga site of Al₀.₂₅Ga₀.₇₅N (at Ga223) in a stack of Al₀.₂₅Ga₀.₇₅N on GaN(0001), by the impurity", "what_changes": "the impurity", "about": "These values are gathered from the members' own records, and the series may have further members that aren't given here. A pair of members is compared in the methods that have both. The methods disagree on it if two put it in opposite orders, each by more than any stated margin, and it's otherwise too close to tell if one is within that margin. Signs are counted likewise. A percentage is null where the mean size is within the margin. Agreement between methods doesn't show that they're right.", "quantities": [{"quantity": "the binding energy against the free atoms or radicals, in eV, with the Fermi level at mid-gap in GaN", "methods_and_checks": ["Plane-wave PAW DFT, with waves that fade out about a cutoff of 510 eV and end at 561, the one k-point (¼, ¼, ¼) and 0.01 eV of Gaussian smearing. The meta-GGA r²SCAN and the screened hybrid HSE06 each relaxed all the atoms, at a fixed lattice. The learned potential PET-MAD proposed the forms. Each defect is in its lowest held charge, and a group such as OH is whole unless a note says otherwise. A layer's band edges are calculated apart, in the same functional on a k-mesh, and lined up by the potential at its inner atoms. They are the bulk material's, and lack a thin layer's confinement, though a monolayer's are those of the lone sheet. A crystal's have r²SCAN's shift from spin–orbit coupling, which nothing else has, and a glass's lie in the tails of its bands. Against 10 measured activation energies of H₂'s reaction with dangling bonds and of the H's loss, with zero-point terms, HSE06 was 0.35 eV off on average (16% of their size). That missed our marks, but beat predicting no change between like cases. The others' mean misses were: HISS 0.36 eV (17%), r²SCAN 0.39 eV (18%). At the Si and Ge of a channel, its barriers counted from H₂ in the gas were on average 0.33 eV too low (21%), and its energies to free an H atom 0.48 eV too high (18%). Some of the measured barriers count from H₂ dissolved in the oxide, which could move that first error by 0.1 eV (6%) either way. Those are all in Si, SiGe, SiC or SiO₂, and no other material's, passivant's or step's energy was checked. r²SCAN's anharmonic X–H stretches were on average 2.6% from 12 measured ones, some of them on free surfaces. That failed our check, as it did no better between like cases than predicting no change. Against 10 measured levels of dangling bonds at Si and SiC under SiO₂, HSE06 was 0.58 eV off on average (28% of the gap). That failed our check, as it did no better between like cases than predicting no change. On Si its +1/0 levels were on average 0.31 eV too low (28%), and its 0/−1 levels 0.13 eV too high (12%). On SiC those of a C adatom over a second-layer C, which may not be the measured centre, were 2.01 eV too high (62%). Against 46 measured levels of main-group defects in bulk crystals, placed in the middle of such stacks' channels, HSE06 gave a value for 43, and was 0.13 eV off on average (7% of the gap). That missed our marks, but beat predicting no change between like cases. Against 24 measured levels of transition metals placed likewise, HSE06 was 0.18 eV off on average (13% of the gap). That passed our check. Against 7 measured valence offsets of heterojunctions, HSE06 was 0.12 eV off on average (23% of their size). That missed our marks, but beat predicting no change between like cases. HSE06's isotropic hyperfine couplings were a median of 22% from 9 measured ones. That missed our marks, but beat predicting no change between like cases."], "members": [{"member": "Mg", "note": "At mid-gap HSE06 has the charge −1 when bare, and 0 with the passivant.", "HSE06": 2.34, "HISS": 2.36, "r²SCAN": 2.21}, {"member": "Si", "note": "At mid-gap HSE06 has the charge +1 when bare, and +2 with the passivant. In HSE06's charge +2 and +1 the passivant isn't bonded to Si321, as it is in the rest. A level between the two sorts moves the passivant, which may have a barrier."}]}, {"quantity": "the energy that passivation takes up, in eV, with atoms exchanged with their elements and the Fermi level at mid-gap in GaN", "methods_and_checks": ["Plane-wave PAW DFT, with waves that fade out about a cutoff of 510 eV and end at 561, the one k-point (¼, ¼, ¼) and 0.01 eV of Gaussian smearing. The meta-GGA r²SCAN and the screened hybrid HSE06 each relaxed all the atoms, at a fixed lattice. The learned potential PET-MAD proposed the forms. Each defect is in its lowest held charge, and a group such as OH is whole unless a note says otherwise. A layer's band edges are calculated apart, in the same functional on a k-mesh, and lined up by the potential at its inner atoms. They are the bulk material's, and lack a thin layer's confinement, though a monolayer's are those of the lone sheet. A crystal's have r²SCAN's shift from spin–orbit coupling, which nothing else has, and a glass's lie in the tails of its bands. Against 10 measured activation energies of H₂'s reaction with dangling bonds and of the H's loss, with zero-point terms, HSE06 was 0.35 eV off on average (16% of their size). That missed our marks, but beat predicting no change between like cases. The others' mean misses were: HISS 0.36 eV (17%), r²SCAN 0.39 eV (18%). At the Si and Ge of a channel, its barriers counted from H₂ in the gas were on average 0.33 eV too low (21%), and its energies to free an H atom 0.48 eV too high (18%). Some of the measured barriers count from H₂ dissolved in the oxide, which could move that first error by 0.1 eV (6%) either way. Those are all in Si, SiGe, SiC or SiO₂, and no other material's, passivant's or step's energy was checked. r²SCAN's anharmonic X–H stretches were on average 2.6% from 12 measured ones, some of them on free surfaces. That failed our check, as it did no better between like cases than predicting no change. Against 10 measured levels of dangling bonds at Si and SiC under SiO₂, HSE06 was 0.58 eV off on average (28% of the gap). That failed our check, as it did no better between like cases than predicting no change. On Si its +1/0 levels were on average 0.31 eV too low (28%), and its 0/−1 levels 0.13 eV too high (12%). On SiC those of a C adatom over a second-layer C, which may not be the measured centre, were 2.01 eV too high (62%). Against 46 measured levels of main-group defects in bulk crystals, placed in the middle of such stacks' channels, HSE06 gave a value for 43, and was 0.13 eV off on average (7% of the gap). That missed our marks, but beat predicting no change between like cases. Against 24 measured levels of transition metals placed likewise, HSE06 was 0.18 eV off on average (13% of the gap). That passed our check. Against 7 measured valence offsets of heterojunctions, HSE06 was 0.12 eV off on average (23% of their size). That missed our marks, but beat predicting no change between like cases. HSE06's isotropic hyperfine couplings were a median of 22% from 9 measured ones. That missed our marks, but beat predicting no change between like cases."], "members": [{"member": "Mg", "note": "At mid-gap HSE06 has the charge −1 when bare, and 0 with the passivant.", "HSE06": -0.08, "HISS": -0.09, "r²SCAN": 0.13}, {"member": "Si", "note": "At mid-gap HSE06 has the charge +1 when bare, and +2 with the passivant. In HSE06's charge +2 and +1 the passivant isn't bonded to Si321, as it is in the rest. A level between the two sorts moves the passivant, which may have a barrier.", "r²SCAN": 1.23}]}]}